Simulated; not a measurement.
{"formula": "WMnB", "space_group": "Pnma", "property": "surface energy and work function", "of": {"face": "(1 0 0)", "termination": "B, with Mn at 0.55 Å beneath it as cut"}, "method": {"name": "r²SCAN on a slab", "program": "dft", "known_error": "In our r²SCAN tests on four faces of Fe and Ni, work functions were 0.25 to 1.0 eV too low, and Fe's mean surface energy matched measurement; other magnets' are untested."}, "notes": ["The slab was started in the crystal's magnetic order, and no other was tried at the face.", "The surface stress is rough: in our test on one face of a metal, it went from 0.8 to 1.9 N/m with the mesh and the thickness.", "The moments are sizes, for each element's outermost atoms, however deep those lie. Each is within a sphere whose radius is about 0.4 of its atom's shortest bond, so a change in that bond at the face changes the value by that alone.", "The cut parts a slightly buckled plane of atoms, and a face that ends in the whole plane can have very different values.", "The cut breaks 27.4 W–B (2.35 to 2.53 Å), 27.4 W–Mn (2.60 to 2.78 Å), 9.1 Mn–B (2.24 Å) and 9.1 W–W (3.10 Å) bonds per nm², for the two new faces together.", "The slab is bare and stoichiometric. A learned potential (PET-OMat) chose its cut and starting positions, from which r²SCAN relaxed it. A reconstruction may have been missed, and no other thickness was tried.", "The values leave out spin–orbit coupling.", "The remaining notes are on the crystal's structure and ground state.", "r²SCAN can give a metal moments that are too large, or that the real one lacks, and can choose the wrong order."], "caution": "The crystal's structure or ground state is in some doubt; see the notes after the results.", "structure": {"cell": {"a": 5.826, "b": 3.157, "c": 6.937}, "sites": [["W", "4c", 0.0313, 0.25, 0.1727], ["Mn", "4c", 0.1418, 0.25, 0.5582], ["B", "4c", 0.2646, 0.25, 0.8648]], "relaxed_in": "r²SCAN", "starting_structure": "a calculated one from the Alexandria database", "slab": {"atoms": 24, "thickness_A": 11.7, "surface_cell": {"a": 3.16, "b": 6.94, "gamma": 90.0}}}, "values": {"surface_energy_J_per_m2": 3.35, "work_function_eV": 4.9, "tensile_surface_stress_averaged_over_directions_N_per_m": 4.0, "outer_atoms_move_out_from_slab_middle_A": {"B": -0.24}, "moment_within_spheres_of_topmost_atoms_μB": {"Mn": 3.18}, "their_moment_within_spheres_in_the_crystal_μB": {"Mn": 1.92}}, "ground_state": {"method": "r²SCAN", "program": "dft", "energy_above_hull_meV_per_atom": 4, "magnetic_order": "ferromagnetic"}, "notes_on_the_results": {"notes": ["The remaining notes are on the crystal's structure and ground state.", "Learned potentials relaxed some other structures of this formula and put them higher, and DFT didn't calculate them, so one may still be lower."]}, "run_times": {"this_property": ["The learned potential PET-OMat, first guess at the structure, which DFT may not use (12 atoms): 10 s on 4 vCPUs (AMD EPYC).", "The learned potential PET-OMat, screening and relaxations of candidate slabs, 3 runs (at most 96 atoms): from 38 s (1 face) to 2.7 min (14 faces) on 16 vCPUs (AMD EPYC), summing to 4.9 min.", "r²SCAN relaxation in a fixed cell, 3 runs (spin-polarised, cell with vacuum): from 60 s (24 atoms, 72 k-points, 6 steps) to 7.2 min (60 atoms, 30 k-points, 7 steps) on 16 vCPUs (Intel Xeon), summing to 9.4 min.", "r²SCAN single point, 6 runs (spin-polarised): from 34 s (12 atoms, 1,800 k-points) to 3.8 min (60 atoms, 56 k-points, cell with vacuum) on 16 vCPUs (Intel Xeon), summing to 10 min.", "Together these used 6.5 vCPU-hours.", "These runs were for 3 cuts of its faces together."]}}